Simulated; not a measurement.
{"formula": "Li15Si4", "space_group": "I-43d", "property": "band gap", "method": {"name": "HSE06, without phonons or spin–orbit coupling", "program": "dft", "known_error": "In our tests HSE06 closed several narrow gaps, of up to 0.3 eV, and an optical one of 0.75 eV. A zero can also be false where the real crystal has a lower symmetry."}, "values": {"band_gap_eV": 0.0}, "structure": {"cell": {"a": 10.622}, "sites": [["Li", "12a", 0.375, 0, 0.25], ["Li", "48e", 0.0367, 0.3761, 0.1529], ["Si", "16c", 0.2082, 0.2082, 0.2082]], "relaxed_in": "r²SCAN", "starting_structure": "a measured one from the Crystallography Open Database"}, "ground_state": {"method": "r²SCAN", "program": "dft", "energy_above_hull_meV_per_atom": 1, "band_gap_eV": 0.0, "magnetic_order": "none"}, "run_times": {"this_property": ["HSE06 single point with band energies (38 atoms, 3×3×3 k-mesh, bands at 7 k-points): 4.0 min on 16 vCPUs (AMD EPYC)."]}}